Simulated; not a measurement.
{"material": "amorphous SiO₂/largely crystalline HfO₂ with an oxide layer of 75% Sr and 25% Sc", "family": "dipole layers between amorphous silica and largely crystalline hafnia", "design": {"dopant": "Sc", "codopant": "Sr", "share": 75}, "added_cations_1e14_per_cm2": {"Sc": 1.81, "Sr": 5.44}, "method": "Learned potentials made this structure. NEP89 quenched the two films, and PET-MAD relaxed them, and then, with every mass set to 25 u, melted the middle of the stack at 5000 K, held it at 3200 K for 4.5 ps, cooled it to 1400 K in 9 ps and then to 100 K, and relaxed it. r²SCAN at 500 eV (PAW, Γ point, dipole correction) then relaxed it for up to 12 steps, towards 0.12 eV/Å. Atoms tagged 0 stayed where the potentials put them, and those tagged 2 moved as one body. The undoped stacks' and crystalline oxides' values were calculated beforehand in the DFT code, with the same PAW files. A threshold shift is the vacuum step of a blank, which is the same stack with a layer of HfO₂, less this stack's.", "check_against_measurements": "This method missed its check: for six elements, differences between mean shifts were 0.32 V off, where 0.25 was allowed and predicting no change gives 0.44. That supports a large change's direction, and not its size. The other quantities are unchecked. Measured with Sc alone, in other stacks: −0.05 V for a whole film of its oxide, with fixed charge taken out (Adachi et al., ECS Transactions 11(4), 157, 2007). Measured with Sr alone, in other stacks: the most negative of five caps of unknown dose (Kirsch et al., Applied Physics Letters, 2008), whose shifts were 0.25 to 0.6 V in size (Sivasubramani et al., VLSI Symposium 2007).", "limits": "There is no silicon channel, gate metal or fixed charge, and the layer was put at the interface by hand. The potentials have no explicit long-range electrostatics. PET-MAD's energies favour large dipoles more than r²SCAN's do, so it probably exaggerates differences between layers. The slab's free faces can set its gap. The melt's height is fixed by an assumed volume for each oxide, which the added thickness mostly repeats.", "note": "This is one small glass. Its step scatters from glass to glass by 0.6 to 1.2 V, depending on the layer, so only the mean of many is a prediction. A state's shares are as the DFT code divides it among the atoms, and another division would give other shares.", "zero_of_the_shifts": "The blank only adds HfO₂ to HfO₂, which should shift nothing, yet its vacuum step lies 0.26 ± 0.05 V from that of the stack with no layer, for an unknown cause. So the zero of these shifts is unsure by about that much, and those from the blank were mostly more negative than the measured ones.", "threshold_shift_of_all_cells_V": {"mean": -0.955, "standard_error": 0.077, "cells": 127, "mean_from_the_stack_with_no_layer": -0.691}, "r2SCAN": {"vacuum_step_hafnia_less_silica_eV": -0.636, "slab_gap_eV": 4.018, "highest_filled_state_shares": {"O": 0.94, "Si": 0.0, "Hf": 0.05, "Sc": 0.01, "Sr": 0.0}, "lowest_empty_state_shares": {"O": 0.42, "Si": 0.02, "Hf": 0.41, "Sc": 0.14, "Sr": 0.01}, "threshold_shift_V": -1.26, "largest_force_left_eV_per_angstrom": 0.082, "dopants": {"Sc": {"effective_coordination_number": 4.98, "oxygen_bond_angstrom": 2.073, "share_of_its_oxygens_on_Si": 0.5, "share_of_its_oxygens_on_Hf": 0.7}, "Sr": {"effective_coordination_number": 5.46, "oxygen_bond_angstrom": 2.503, "share_of_its_oxygens_on_Si": 0.8, "share_of_its_oxygens_on_Hf": 0.36}}, "Si_O_Si_bridges": 39, "oxygens_on_one_Si": 18, "O_O_bonds": 0}, "structure_from_the_learned_potentials": {"cell_angstrom": [10.5, 10.5, 29.0], "elements": "O O O O Si Si O Si Si Si Si O O Si O O O O Si O O O Si O O O Si Si O Si Si Si Si O O O O Si O O O Si O Si O O O O Si O O O O O O Si Si O Si O O O O O Si O O O O Si O O Hf O O O O O O O O O O O O O O Hf O Hf O Hf O O Hf O O O O O Hf Hf O Hf O O O O O Hf O Hf Hf Hf O Hf O Hf O Hf O O O O O O Hf Hf Hf O Hf O O O Hf Hf Hf O O O O Hf Hf O Sc O Sr Sr Sr O Sr O O O O Sc O Sr O Sr O", "tags": "11100110101111110100100100100100010101110111101110000011010011101010010111211112112221122211221212112121222222211222121212121112221211212112111211111111111111111", "positions_angstrom": [[1.896, 3.53, 10.932], [0.598, 7.446, 13.941], [1.275, 5.802, 11.998], [1.158, 9.436, 7.254], [10.282, 9.322, 8.06], [8.355, 3.97, 16.839], [2.291, 0.142, 10.362], [3.871, 9.848, 6.568], [2.282, 4.501, 12.167], [7.702, 5.45, 6.52], [2.993, 0.778, 9.032], [4.457, 7.109, 10.823], [3.051, 7.349, 13.035], [6.945, 8.086, 15.635], [5.545, 6.711, 13.24], [3.501, 1.719, 15.722], [6.388, 6.367, 6.321], [0.116, 0.234, 12.07], [8.786, 3.986, 8.913], [4.925, 8.612, 6.398], [10.414, 4.098, 9.209], [4.45, 1.598, 8.89], [5.206, 7.167, 7.082], [9.846, 0.36, 14.804], [5.641, 7.363, 8.646], [8.546, 9.056, 5.48], [4.283, 6.537, 12.33], [4.771, 2.083, 7.377], [7.656, 3.997, 5.786], [1.474, 3.646, 9.344], [1.164, 9.407, 5.642], [3.706, 4.853, 7.977], [9.131, 0.048, 5.884], [4.821, 4.917, 9.161], [3.899, 6.18, 7.041], [8.092, 3.709, 10.322], [9.299, 10.493, 7.513], [7.519, 4.679, 11.524], [6.322, 9.971, 12.815], [6.713, 3.736, 12.523], [9.624, 7.906, 7.6], [0.931, 9.903, 10.919], [4.651, 2.71, 18.153], [0.16, 1.068, 13.535], [2.07, 3.968, 13.688], [0.422, 7.996, 5.234], [1.936, 2.128, 8.75], [6.716, 5.894, 10.676], [5.413, 6.276, 9.811], [3.931, 3.467, 7.145], [6.352, 2.299, 7.244], [4.395, 0.877, 6.334], [0.125, 0.099, 5.177], [2.744, 9.601, 5.384], [1.704, 1.03, 13.993], [2.766, 0.438, 15.065], [9.46, 7.758, 5.964], [1.265, 8.443, 11.504], [7.792, 2.586, 6.591], [8.871, 6.288, 5.744], [8.557, 5.583, 12.341], [9.931, 2.48, 13.364], [5.443, 5.806, 19.358], [8.246, 1.367, 5.601], [5.45, 10.112, 14.146], [8.867, 2.793, 7.802], [3.82, 4.987, 12.106], [2.251, 5.004, 8.676], [7.91, 5.144, 8.126], [1.459, 7.315, 12.627], [3.472, 9.816, 8.156], [10.454, 9.568, 9.648], [1.995, 2.34, 18.397], [3.292, 7.74, 17.995], [1.46, 9.491, 23.82], [6.44, 6.853, 16.592], [0.758, 7.862, 17.944], [2.066, 5.711, 16.16], [8.39, 6.054, 20.166], [6.703, 5.992, 23.823], [5.973, 0.908, 14.939], [2.164, 9.811, 16.113], [1.775, 7.74, 22.004], [9.518, 9.496, 23.771], [9.514, 6.0, 23.778], [8.485, 2.402, 20.213], [3.073, 2.523, 20.207], [5.555, 0.743, 23.392], [4.305, 4.25, 21.81], [8.147, 5.996, 22.301], [5.898, 0.387, 18.276], [4.366, 7.624, 19.735], [4.305, 0.743, 21.805], [7.031, 4.245, 22.007], [7.125, 6.468, 18.499], [7.03, 0.744, 22.007], [3.013, 6.051, 20.084], [4.261, 6.003, 23.768], [6.162, 8.241, 19.131], [0.697, 0.664, 18.012], [5.559, 4.244, 23.395], [4.722, 1.135, 19.674], [7.029, 7.744, 22.01], [4.449, 4.066, 19.668], [1.778, 0.743, 22.003], [9.557, 0.744, 21.817], [9.517, 2.494, 23.772], [6.704, 9.494, 23.823], [1.776, 4.247, 21.998], [2.893, 9.492, 22.287], [4.262, 9.495, 23.76], [9.852, 0.798, 19.734], [2.01, 9.525, 18.399], [0.312, 0.742, 23.398], [9.556, 4.247, 21.818], [5.555, 7.744, 23.396], [7.436, 2.914, 16.024], [0.313, 4.243, 23.399], [7.97, 7.571, 14.529], [0.31, 7.741, 23.402], [3.307, 9.353, 20.095], [1.459, 5.989, 23.821], [8.779, 0.677, 18.007], [1.46, 2.496, 23.814], [2.732, 4.242, 18.155], [0.46, 2.629, 19.699], [2.736, 3.84, 15.614], [2.896, 5.994, 22.29], [8.145, 9.494, 22.299], [4.262, 2.495, 23.759], [9.393, 4.079, 19.629], [6.704, 2.494, 23.819], [7.672, 9.31, 16.39], [8.471, 9.588, 20.147], [8.147, 2.494, 22.298], [9.94, 7.708, 19.67], [2.894, 2.496, 22.285], [5.702, 2.68, 20.35], [7.674, 4.527, 18.234], [9.558, 7.741, 21.817], [0.26, 5.744, 19.294], [1.929, 6.105, 18.187], [7.438, 9.714, 18.337], [4.304, 7.743, 21.807], [5.443, 2.226, 16.392], [3.14, 0.694, 18.39], [7.473, 7.868, 12.242], [10.187, 4.936, 13.941], [7.575, 1.652, 13.277], [5.562, 8.752, 15.089], [3.385, 7.732, 15.437], [8.804, 5.141, 15.869], [8.64, 7.814, 18.189], [1.253, 2.708, 16.45], [0.544, 9.487, 19.885], [10.03, 1.504, 16.572], [4.691, 4.016, 15.639], [9.992, 8.462, 15.775], [3.806, 10.125, 14.084], [6.619, 5.095, 14.587], [9.589, 3.254, 17.612]]}, "structure_after_r2SCAN": {"cell_angstrom": [10.5, 10.5, 29.0], "elements": "O O O O Si Si O Si Si Si Si O O Si O O O O Si O O O Si O O O Si Si O Si Si Si Si O O O O Si O O O Si O Si O O O O Si O O O O O O Si Si O Si O O O O O Si O O O O Si O O Hf O O O O O O O O O O O O O O Hf O Hf O Hf O O Hf O O O O O Hf Hf O Hf O O O O O Hf O Hf Hf Hf O Hf O Hf O Hf O O O O O O Hf Hf Hf O Hf O O O Hf Hf Hf O O O O Hf Hf O Sc O Sr Sr Sr O Sr O O O O Sc O Sr O Sr O", "tags": "11100110101111110100100100100100010101110111101110000011010011101010010111211112112221122211221212112121222222211222121212121112221211212112111211111111111111111", "positions_angstrom": [[1.927, 3.511, 10.915], [0.592, 7.432, 13.873], [1.327, 5.791, 11.946], [1.158, 9.436, 7.254], [10.282, 9.322, 8.06], [8.406, 3.962, 16.806], [2.317, 0.147, 10.364], [3.871, 9.848, 6.568], [2.324, 4.485, 12.148], [7.702, 5.45, 6.52], [2.998, 0.783, 9.032], [4.466, 7.107, 10.818], [3.075, 7.323, 13.04], [7.006, 8.079, 15.6], [5.578, 6.712, 13.222], [3.545, 1.72, 15.678], [6.388, 6.367, 6.321], [0.141, 0.196, 12.061], [8.786, 3.986, 8.913], [4.925, 8.612, 6.398], [10.416, 4.088, 9.206], [4.45, 1.598, 8.89], [5.206, 7.167, 7.082], [9.89, 0.345, 14.775], [5.641, 7.363, 8.646], [8.546, 9.056, 5.48], [4.309, 6.524, 12.325], [4.771, 2.083, 7.377], [7.656, 3.997, 5.786], [1.478, 3.64, 9.34], [1.164, 9.407, 5.642], [3.706, 4.853, 7.977], [9.131, 0.048, 5.884], [4.829, 4.92, 9.148], [3.899, 6.18, 7.041], [8.09, 3.69, 10.311], [9.299, 10.493, 7.513], [7.537, 4.673, 11.515], [6.377, 9.969, 12.778], [6.738, 3.742, 12.525], [9.624, 7.906, 7.6], [0.965, 9.889, 10.909], [4.675, 2.711, 18.119], [0.2, 1.05, 13.516], [2.102, 3.97, 13.67], [0.422, 7.996, 5.234], [1.936, 2.119, 8.735], [6.721, 5.877, 10.664], [5.421, 6.273, 9.811], [3.931, 3.467, 7.145], [6.352, 2.299, 7.244], [4.395, 0.877, 6.334], [0.125, 0.099, 5.177], [2.744, 9.601, 5.384], [1.75, 1.006, 13.946], [2.818, 0.436, 15.024], [9.46, 7.758, 5.964], [1.323, 8.419, 11.453], [7.792, 2.586, 6.591], [8.871, 6.288, 5.744], [8.599, 5.581, 12.29], [9.978, 2.464, 13.334], [5.499, 5.82, 19.335], [8.246, 1.367, 5.601], [5.503, 10.112, 14.109], [8.867, 2.793, 7.802], [3.861, 4.974, 12.081], [2.251, 5.004, 8.676], [7.91, 5.144, 8.126], [1.495, 7.298, 12.59], [3.472, 9.816, 8.156], [10.474, 9.577, 9.64], [2.077, 2.341, 18.36], [3.352, 7.742, 17.962], [1.522, 9.496, 23.783], [6.492, 6.855, 16.561], [0.817, 7.867, 17.921], [2.122, 5.738, 16.116], [8.445, 6.068, 20.126], [6.764, 5.998, 23.786], [6.023, 0.909, 14.895], [2.222, 9.81, 16.073], [1.836, 7.746, 21.966], [9.579, 9.501, 23.733], [9.576, 6.005, 23.741], [8.554, 2.405, 20.169], [3.136, 2.53, 20.168], [5.616, 0.748, 23.354], [4.366, 4.255, 21.773], [8.208, 6.001, 22.264], [5.978, 0.421, 18.234], [4.422, 7.632, 19.699], [4.366, 0.748, 21.768], [7.092, 4.25, 21.97], [7.175, 6.48, 18.478], [7.091, 0.749, 21.97], [3.066, 6.055, 20.042], [4.322, 6.008, 23.731], [6.208, 8.26, 19.082], [0.772, 0.68, 17.988], [5.62, 4.25, 23.358], [4.793, 1.148, 19.642], [7.09, 7.75, 21.972], [4.508, 4.078, 19.636], [1.839, 0.748, 21.966], [9.618, 0.75, 21.78], [9.578, 2.499, 23.735], [6.765, 9.5, 23.786], [1.837, 4.252, 21.96], [2.954, 9.497, 22.25], [4.323, 9.501, 23.723], [9.912, 0.805, 19.699], [2.069, 9.532, 18.381], [0.374, 0.748, 23.361], [9.618, 4.252, 21.781], [5.616, 7.749, 23.358], [7.47, 2.911, 16.008], [0.374, 4.249, 23.362], [8.02, 7.552, 14.49], [0.372, 7.747, 23.364], [3.356, 9.356, 20.066], [1.52, 5.994, 23.784], [8.858, 0.666, 17.962], [1.521, 2.502, 23.777], [2.794, 4.251, 18.087], [0.526, 2.638, 19.654], [2.783, 3.856, 15.599], [2.957, 6.0, 22.253], [8.206, 9.5, 22.262], [4.324, 2.5, 23.722], [9.457, 4.08, 19.591], [6.765, 2.499, 23.782], [7.735, 9.3, 16.352], [8.516, 9.601, 20.105], [8.208, 2.499, 22.26], [9.994, 7.707, 19.633], [2.955, 2.501, 22.248], [5.773, 2.7, 20.295], [7.736, 4.546, 18.187], [9.619, 7.746, 21.78], [0.318, 5.74, 19.253], [1.987, 6.107, 18.156], [7.499, 9.728, 18.292], [4.366, 7.748, 21.77], [5.481, 2.215, 16.369], [3.217, 0.688, 18.352], [7.523, 7.87, 12.217], [10.224, 4.933, 13.898], [7.616, 1.647, 13.246], [5.63, 8.755, 15.047], [3.473, 7.734, 15.439], [8.855, 5.118, 15.814], [8.695, 7.82, 18.154], [1.302, 2.702, 16.407], [0.598, 9.49, 19.858], [10.1, 1.504, 16.542], [4.735, 4.016, 15.61], [10.053, 8.444, 15.756], [3.862, 10.121, 14.043], [6.644, 5.094, 14.585], [9.641, 3.246, 17.574]]}, "run_times": ["melt and quench of 2 cells with the learned potential PET-MAD, 64 runs (161 atoms): 1,983 to 5,101 s each on 4 vCPUs (AMD EPYC, Intel Xeon).", "r²SCAN relaxation, 127 runs (161 atoms): 94 to 748 s each on 16 vCPUs (AMD EPYC, Intel Xeon).", "HSE06 single point, 4 runs (161 atoms): 388 to 964 s each on 16 vCPUs (AMD EPYC, Intel Xeon)."]}